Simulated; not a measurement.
{"formula": "Pd2AgAu9", "space_group": "P4/mmm", "property": "relaxed structure and formation energy", "method": {"name": "r²SCAN", "program": "dft", "known_error": "On alloys and other crystals with few anions or none in our tests, it missed measured formation enthalpies by 0.05 eV per atom and volumes by 1.5% on average. Its competing phases and elements may have used any of our builds. Put on one zero, their energies agreed within 0.13 meV per atom in nine of ten, but about one magnetic run in fifty ended in another state."}, "notes": ["A learned potential took the relaxation's first steps, and DFT finished it. No distortion of lower symmetry was looked for, except any that an order of spins or orbitals brings, so the crystal may be unstable against one.", "The values with spin–orbit coupling rest on a further run, with no atom moved. All the others leave it out.", "The hull is built from a list of measured and predicted phases of these elements, in the same method. Most of those were relaxed by a learned potential and then loosely by DFT, which in a few left the potential's cell as it was.", "In our tests the cohesive energies of 22 transition metals missed by 0.4 eV per atom on average, and a compound carries its elements' errors in proportion.", "The states at the Fermi level are averaged over about 0.1 eV.", "A label such as Au1 counts that element's sites, in the structure's order.", "The formation energy is relative to fcc Pd (ferromagnetic in r²SCAN, unlike the real metal; the moments lower that metal by about 10 meV per Pd atom), fcc Ag and fcc Au.", "Our list of phases has no other structure of this formula, so none was compared."], "structure": {"cell": {"a": 4.1, "c": 12.15}, "sites": [["Pd", "2g", 0, 0, 0.335], ["Ag", "1a", 0, 0, 0], ["Au", "1c", 0.5, 0.5, 0], ["Au", "2e", 0, 0.5, 0.5], ["Au", "2h", 0.5, 0.5, 0.3348], ["Au", "4i", 0, 0.5, 0.1697]], "relaxed_in": "r²SCAN", "before_relaxation": {"source": "a calculated one from the Alexandria database", "space_group": "P4/mmm", "cell": {"a": 4.158, "c": 12.138}, "sites": [["Pd", "2g", 0, 0, 0.3349], ["Ag", "1a", 0, 0, 0], ["Au", "1c", 0.5, 0.5, 0], ["Au", "2e", 0, 0.5, 0.5], ["Au", "2h", 0.5, 0.5, 0.3351], ["Au", "4i", 0, 0.5, 0.17]]}}, "values": {"formation_energy_eV_per_atom": -0.08, "energy_above_hull_meV_per_atom": 3, "cohesive_energy_eV_per_atom": 3.57, "band_gap_eV": 0.0, "states_at_fermi_level_per_eV_per_atom": 0.35, "unenhanced_sommerfeld_coefficient_mJ_per_K2_per_mol_of_atoms": 0.83, "density_g_per_cm3": 17.02, "volume_Å3_per_atom": 17.02, "magnetic_order": "none", "formation_energy_with_spin_orbit_eV_per_atom": -0.083, "band_gap_with_spin_orbit_eV": 0.0, "states_at_fermi_level_with_spin_orbit_per_eV_per_atom": 0.36, "dimensions_of_bonding": 3, "is_polar": false, "nearest_neighbours_Å": {"Au–Au": 2.87, "Pd–Au": 2.87, "Ag–Au": 2.9}, "neighbours": {"Pd": "12 Au (8 at 2.87 and 4 at 2.90 Å) [cuboctahedron]", "Ag": "12 Au (4 at 2.90 and 8 at 2.91 Å) [cuboctahedron]", "Au1": "4 Ag at 2.90 Å and 8 Au at 2.91 Å [cuboctahedron]", "Au2": "4 Pd at 2.87 Å and 8 Au (4 at 2.87 and 4 at 2.90 Å) [cuboctahedron]", "Au3": "8 Au at 2.87 Å and 4 Pd at 2.90 Å [cuboctahedron]", "Au4": "8 Au (2 at 2.87, 4 at 2.90 and 2 at 2.91 Å), 2 Pd at 2.87 Å and 2 Ag at 2.91 Å [cuboctahedron]"}, "lowest_mixture_of_other_formulas": [{"formula": "PdAu3", "space_group": "P4/mmm", "share_of_atoms": 0.667, "formation_energy_eV_per_atom": -0.094, "structure_is_by_analogy": true}, {"formula": "AgAu3", "space_group": "Pm-3m", "share_of_atoms": 0.333, "formation_energy_eV_per_atom": -0.06, "structure_is_from": "the Materials Project"}], "energy_above_that_mixture_meV_per_atom": 3}, "notes_on_the_results": {"notes": ["The relaxed crystal is itself among the listed phases, one from Alexandria.", "No lower state came from starting with parallel spins."]}, "run_times": {"relaxation_and_ground_state": ["The learned potential PET-MAD, first guess at the structure, which DFT may not use (12 atoms): 9 s on 4 vCPUs (Intel Xeon).", "r²SCAN single point, 5 runs (12 atoms): from 14 s (144 k-points, light settings) to 28 s (432 k-points) on 4 vCPUs (AMD EPYC), summing to 1.7 min.", "r²SCAN relaxation (12 atoms, 243 k-points, 6 steps): 12 s on 16 vCPUs (AMD EPYC).", "r²SCAN single point with band energies (12 atoms, 256 k-points, bands at 130 k-points): 16 s on 16 vCPUs (AMD EPYC).", "r²SCAN single point with density of states (12 atoms, 147 k-points, 1,176-point k-mesh for the density of states): 10 s on 16 vCPUs (AMD EPYC).", "r²SCAN+SOC single point with density of states (12 atoms, 147 k-points, 1,176-point k-mesh for the density of states): 40 s on 16 vCPUs (AMD EPYC).", "Together these used 28 vCPU-minutes."]}}